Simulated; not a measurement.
{"formula": "Zr2Co3Si", "space_group": "P6_3/mmc", "property": "electric field gradients and quadrupole couplings", "method": {"name": "r²SCAN", "program": "dft", "known_error": "In our tests on 74 crystals, 83 quadrupole couplings of various elements lay typically 10% from the measured ones, and within 25% four times in five, though small ones can be far off."}, "notes": ["The gradients are for atoms at rest. Vzz is the tensor's principal value of largest size. A coupling is the size of eQVzz/h, for the isotope's tabulated quadrupole moment Q (Stone, IAEA, INDC(NDS)-0833, 2021).", "The remaining notes are on the crystal's structure and ground state.", "r²SCAN puts the magnetic metals Cr, Fe and Co too low in energy beside many of their compounds, so one that has been made can seem unstable, most of all where that element is among its competing phases."], "caution": "Some of these results are doubtful; see the notes after them.", "values": {"sites": {"Zr": {"Vzz_1e21_V_per_m2": 4.54, "asymmetry": 0.0, "isotope": "91Zr", "quadrupole_coupling_size_MHz": 19.3, "highest_NQR_line_MHz": 5.8}, "Co": {"Vzz_1e21_V_per_m2": 1.68, "asymmetry": 0.41, "Vzz_axis": "at right angles to c", "isotope": "59Co", "quadrupole_coupling_size_MHz": 17.1, "highest_NQR_line_MHz": 3.6}, "Si": {"Vzz_1e21_V_per_m2": -1.47, "asymmetry": 0.0}}}, "structure": {"cell": {"a": 5, "c": 7.549}, "sites": [["Zr", "4f", "1/3", "2/3", 0.0608], ["Co", "6h", 0.8317, 0.6634, 0.25], ["Si", "2a", 0, 0, 0]], "relaxed_in": "r²SCAN", "starting_structure": "a calculated one from the Open Quantum Materials Database"}, "ground_state": {"method": "r²SCAN", "program": "dft", "energy_above_hull_meV_per_atom": 48, "magnetic_order": "none"}, "notes_on_the_results": {"notes": ["By Löwdin's projections, Co's d orbitals hold 7.93 electrons, and dxy + dx²−y² − (dxz + dyz)/2 − dz² is +0.02, with z along the axis of Vzz. These counts move charge from anions to cations, so they compare only between sites with like neighbours, and to about 0.03 electron. A positive imbalance makes Vzz more positive, but uneven p orbitals, which aren't counted, often outweigh it.", "At Zr and Si, a coarser mesh of k-points may change the gradient by up to a quarter, or by 0.04 × 10²¹ V/m² where it is small."]}, "run_times": {"this_property": ["r²SCAN single point with electric field gradients (12 atoms, 1,521 k-points): 11 s on 16 vCPUs (AMD EPYC).", "r²SCAN single point with electric field gradients (12 atoms, 700 k-points): 17 s on 4 vCPUs (AMD EPYC).", "r²SCAN single point (12 atoms, 700 k-points): 22 s on 4 vCPUs (AMD EPYC).", "Together these used 5.5 vCPU-minutes."]}}